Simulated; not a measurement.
{"formula": "Cu6Au8Ga", "space_group": "R-3", "property": "orbital make-up of the electronic states", "method": {"name": "r²SCAN, with Löwdin's projections of the states", "program": "our DFT code", "known_error": "In our tests on 61 crystals, our DFT code and VASP agreed within 0.05 eV on a centre and 1 point on a share nine times in ten, but another choice of orbitals often changes a share by 10 to 60% of itself, and typically moves a centre by 0.1 eV, or by 0.3 for an early metal's d and 0.7 for a metal's p."}, "notes": ["Our DFT code projects the states on free atoms' orbitals, made orthogonal by Löwdin's method, and our own script averages over energy, so counts and shares are approximate.", "A shell's centre is the mean energy of the middle 80% of its filled states, over all its element's atoms, and its marks are the means around their 10% and 90% points. Its count includes its share of the bonds, so a formally empty shell has one too.", "Energies are from the Fermi level, and states are counted down to −12 eV, or −17 for Ga 4s and Ga 4p. A shell may have gaps between its marks, so its centre is a mean and needn't be a level. Weight in a distant band can pull a mark far out, and the centre too.", "Densities of states are of both spins, and are converged to about 5%, except beside narrow peaks and in dips. Those at the Fermi level are averaged over about 0.1 eV, so beside a steep edge they take in its tail.", "These states are calculated without spin–orbit coupling, which would split Au 5d."], "caution": "Some of these results are doubtful; see the notes after them.", "structure": {"cell": {"a": 7.314, "c": 15.728}, "sites": [["Cu", "18f", -0.0002, 0.3205, 0.9497], ["Au", "6c", 0, 0, 0.3345], ["Au", "18f", 0.006, 0.6752, 0.2163], ["Ga", "3a", 0, 0, 0]], "relaxed_in": "r²SCAN", "starting_structure": "a calculated one from the Alexandria database"}, "values": {"filled_shells": {"Cu 3d": {"electrons_per_atom": 9.8, "centre_eV": -2.8, "lower_mark_eV": -4.8, "upper_mark_eV": -1.9}, "Au 5d": {"electrons_per_atom": 9.8, "centre_eV": -4.41, "lower_mark_eV": -6.0, "upper_mark_eV": -2.2}, "Ga 4s": {"electrons_per_atom": 1.5, "centre_eV": -6.61, "lower_mark_eV": -9.3, "upper_mark_eV": -0.9}, "Ga 4p": {"electrons_per_atom": 2.5, "centre_eV": -4.12, "lower_mark_eV": -7.3, "upper_mark_eV": -0.6}}, "states_at_the_fermi_level_per_eV_per_atom": 0.29, "mean_states_per_eV_per_atom_in_ranges_from_the_fermi_level": {"−1.5 to 0 eV": 0.33, "−0.3 to 0 eV": 0.31, "0 to 0.3 eV": 0.31, "0 to 1.5 eV": 0.29}, "shares_at_the_fermi_level_percent": {"Au 5d": 15, "Cu 3d": 14, "Ga 4p": 11, "Ga 4s": 3, "the rest": 56}, "states_at_the_fermi_level_per_eV_per_atom_of_its_element": {"Cu 3d": 0.1, "Au 5d": 0.083, "Ga 4s": 0.12, "Ga 4p": 0.49}}, "ground_state": {"method": "r²SCAN", "program": "our DFT code", "energy_above_hull_meV_per_atom": 90, "magnetic_order": "none"}, "notes_on_the_results": {"notes": ["Within 1.5 eV of the Fermi level the density of states, per eV and atom and averaged over about 0.1 eV, is highest (0.46) at the lower end of that range. Within 1.5 eV of the Fermi level it is lowest (0.25) at the upper end of that range.", "The rest of the states lies in shells that aren't named, such as most elements' outer s, or in no orbital, as between the atoms. At the Fermi level it is so large that the named shells are a poor description. Most metals' empty p shells aren't projected on, so their neighbours' counts and shares take in part of that weight."]}, "run_times": {"this_property": ["Our DFT code, r²SCAN single point with density of states (15 atoms, 6×6×6 k-mesh, 11×11×11 k-mesh for the density of states): 72 s on 16 vCPUs (Intel Xeon)."]}}